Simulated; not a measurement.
{"formula": "InVF2", "space_group": "R-3m", "property": "Bader charges", "method": {"name": "r²SCAN+U+rVV10 (U = 1 eV on V), with Bader's analysis of the density", "program": "our DFT code", "known_error": "In our tests on over 100 crystals, our DFT code's and VASP's mean charges of an element differed by 0.01 e in the median, and by about 0.3 e at most, in perchlorates, where our DFT code's match a calculation with all the electrons."}, "notes": ["A Bader charge is not an oxidation state: in a salt it's usually smaller, and in an alloy it also counts how the atoms share the space.", "Our own script averages the atoms' charges, and gives any maximum of the density on a bond between two like atoms of a non-metal or metalloid to those atoms.", "Electrons between the atoms, as in an electride, count as an atom's unless the density has a maximum there.", "The remaining notes are on the crystal's structure and ground state.", "r²SCAN+U+rVV10 can choose the wrong magnetic order, or give one to a crystal that really has none."], "caution": "The crystal's structure or ground state is in some doubt; see the notes after the results.", "values": {"mean_charges_e": {"In": 0.07, "V": 1.6, "F": -0.84}, "mean_basin_volumes_Å3": {"In": 34.0, "V": 11.0, "F": 14.3}}, "structure": {"cell": {"a": 3.198, "c": 24.943}, "sites": [["In", "3a", 0, 0, 0], ["V", "3b", 0, 0, 0.5], ["F", "6c", 0, 0, 0.1276]], "relaxed_in": "r²SCAN+U+rVV10 (U = 1 eV on V)", "starting_structure": "a calculated one from the Alexandria database"}, "ground_state": {"method": "r²SCAN+U+rVV10", "program": "our DFT code", "energy_above_hull_meV_per_atom": 211, "magnetic_order": "antiferromagnetic"}, "notes_on_the_results": {"notes": ["The remaining notes are on the crystal's structure and ground state.", "The crystal's strongest bonds, judged by their lengths, formed layers before its relaxation, and now form a three-dimensional network.", "In its magnetic order, a distortion strains the crystal by up to 1.1%, which is averaged out in the structure that is given.", "The crystal comes out as a metal with its U, which suits insulators: a U favours moments, and an order of charges or orbitals that would open a gap can be missed."]}, "run_times": {"this_property": ["Our DFT code, r²SCAN+U+rVV10 single point with Bader charges (8 atoms, 1,728 k-points, spin-polarised): 91 s on 16 vCPUs (AMD EPYC)."]}}